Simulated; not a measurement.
{"formula": "Sc2Mn4Cu3C3", "space_group": "C2/c", "property": "magnetic ground state among collinear orders", "method": {"name": "r²SCAN", "program": "dft", "known_error": "On metals of V to Ni other than oxides and halides in our tests, it told rightly whether a magnet has a net moment or is an antiferromagnet in 82 of 96, made strong magnets' net moments 14% too large on average, and gave moments to 13 of 22 that have no magnetic order. Its competing phases and elements may have used any of our builds. Put on one zero, their energies agreed within 0.13 meV per atom in nine of ten, but about one magnetic run in fifty ended in another state."}, "notes": ["The moments are spins alone, and a site's is that within a sphere whose radius is about 0.4 of its atom's shortest bond.", "A label such as Mn1 counts that element's sites, in the structure's order.", "Plain r²SCAN's moments in the antiferromagnetic metals that we tested were about right where the measured ones are large, but 1 to 2 μB too high where those are about 2 μB or less. Plain r²SCAN also gives moments, small or large, to many metals that have no magnetic order."], "caution": "Some of these results are doubtful; see the notes after them.", "values": {"magnetic_order": "antiferromagnetic", "kind_of_order_is_decided_in_this_method": true, "net_moment_μB_per_formula_unit": 0.0, "site_moments_μB": {"Mn1": [1.9, -1.9], "Mn2": [2.01, -2.01]}, "list_of_orders": [{"order": "the ground state's order (spins opposed in all of the Mn1–Mn2 pairs at 2.66 Å, all of the Mn1–Mn1 pairs at 2.66 Å, all of the Mn2–Mn2 pairs at 2.67 Å and none of the Mn1–Mn2 pairs at 4.29 Å)", "energy_meV_per_magnetic_atom": -65}, {"order": "spins opposed in all of the Mn1–Mn2 pairs at 2.66 Å, all of the Mn1–Mn1 pairs at 2.66 Å, all of the Mn2–Mn2 pairs at 2.67 Å and all of the Mn1–Mn2 pairs at 4.29 Å", "energy_meV_per_magnetic_atom": -62}, {"order": "spins opposed in none of the Mn1–Mn2 pairs at 2.66 Å, none of the Mn1–Mn1 pairs at 2.66 Å, all of the Mn2–Mn2 pairs at 2.67 Å and none of the Mn1–Mn2 pairs at 4.29 Å", "energy_meV_per_magnetic_atom": -56}, {"order": "parallel spins", "energy_meV_per_magnetic_atom": 0}]}, "structure": {"cell": {"a": 8.824, "b": 5.107, "c": 12.861, "beta": 103.69}, "sites": [["Sc", "8f", 0.0406, 0.0804, 0.883], ["Mn", "8f", 0.1096, 0.406, 0.0778], ["Mn", "8f", 0.228, 0.4208, 0.4216], ["Cu", "4e", 0, 0.4281, 0.25], ["Cu", "8f", 0.2435, 0.1561, 0.2525], ["C", "4c", 0.25, 0.25, 0], ["C", "8f", 0.0878, 0.2641, 0.5004]], "relaxed_in": "r²SCAN", "starting_structure": "a calculated one from the Open Quantum Materials Database"}, "ground_state": {"method": "r²SCAN", "program": "dft", "energy_above_hull_meV_per_atom": 72}, "notes_on_the_results": {"notes": ["By their coarse meshes of k-points, the list's energies can be several meV off.", "Spins are opposed in all of the Mn1–Mn1 pairs at 2.61 Å and in all of the Mn2–Mn2 pairs at 2.63 Å. The spins form (001) layers 1.9 to 4.3 Å apart, two up and two down.", "This is the lowest state found from 61 collinear starts. The list's distances and energies, per Mn, are from rougher runs with fewer k-points, on the structure relaxed from parallel spins. With the two compared states relaxed and with the full k-points, this state lies 76 meV per Mn below parallel spins. The list leaves out further states, from −49 up."]}}